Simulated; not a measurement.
{"formula": "Ba2HfTiO6", "space_group": "P4mm", "property": "piezoelectric response", "method": {"name": "r²SCAN, from the Berry phases and stresses of strained cells, the Born charges and the vibrations at Γ, at 0 K", "program": "dft", "known_error": "In our tests of r²SCAN on three crystals like wurtzite, d₃₃ was 2 to 20% from the measured one, and a soft crystal's coefficients, or those whose electrons' and atoms' parts largely cancel, can be much further off."}, "notes": ["The coefficients are the independent ones of one domain, in Voigt's notation, with x along a and y in the plane of a and b. e is for a held strain, and d for a free crystal. Both change sign in the inverted crystal.", "The values leave out spin–orbit coupling.", "The remaining notes are on the crystal's structure and ground state.", "The gap in r²SCAN is typically 20 to 30% too narrow, by our tests."], "values": {"largest_longitudinal_e_C_per_m2": 1.98, "largest_longitudinal_d_pC_per_N": 9.9, "largest_shear_d_pC_per_N": 8.4, "size_of_hydrostatic_d_pC_per_N": 6.5, "largest_longitudinal_g_mV_m_per_N": 42.1, "largest_thickness_coupling_k2_percent": 7.3, "largest_shear_thickness_coupling_k2_percent": 1.9, "largest_clamped_film_e31f_C_per_m2": 0.59, "largest_harvesting_figure_GPa": 1.5, "e_C_per_m2": {"e15": 0.81, "e31": 0.16, "e33": 1.98}, "d_pC_per_N": {"d15": 7.8, "d31": -1.7, "d33": 9.9}, "elastic_constants_GPa": {"C11": 320, "C12": 94.4, "C13": 87.0, "C33": 230, "C44": 103, "C66": 102}}, "structure": {"cell": {"a": 5.75, "c": 4.173}, "sites": [["Ba", "2c", 0.5, 0, 0], ["Hf", "1a", 0, 0, 0.4912], ["Ti", "1b", 0.5, 0.5, 0.529], ["O", "1a", 0, 0, 0.9874], ["O", "1b", 0.5, 0.5, 0.9613], ["O", "4d", 0.257, 0.257, 0.4826]], "relaxed_in": "r²SCAN", "starting_structure": "a calculated one, made by putting other elements into a structure from the Materials Project or the Crystallography Open Database and relaxing it with the learned potential PET-OMat"}, "ground_state": {"method": "r²SCAN", "program": "dft", "energy_above_hull_meV_per_atom": 2, "magnetic_order": "none"}, "notes_on_the_results": {"notes": ["The longitudinal e is largest in size along c, at +1.98 C/m². Of that, −0.25 comes from the electrons with the atoms held, and +2.23 from the atoms' shifts.", "A plate's most nearly longitudinal thickness vibration has a coupling k² of up to 7.3%, with the plate's normal along c. Along it, the static permittivity with the cell held is 24.4, and the stiffness against stretching is 230 GPa. A shear thickness vibration's k² is up to 1.9%, with the normal along (x, y, z) = (0.65, 0.00, 0.76). Its motion is along (x, y, z) = (−0.69, 0.00, 0.73), with an e of 0.76 C/m² in size and a stiffness at zero field of 91.5 GPa. The static permittivity along that normal is 37.4.", "In a film that its substrate holds in the plane, the transverse coefficient e₃₁,f, which is the charge on its faces for a stretch in the plane, is up to 0.59 C/m² in size, with the film's normal along c. With that normal, e₃₁,f is −0.59 C/m² for any stretch in the plane. Of the −0.59, +0.24 comes from the electrons with the atoms held, and −0.83 from the atoms' shifts, to which the vibration at 332 cm⁻¹ (51% Ti and 47% O, by kinetic energy) gives −0.46. The harvesting figure e₃₁,f²/ε is up to 1.5 GPa, with the normal along c, where the film's relative permittivity is 26.3.", "In size, the largest longitudinal d is 9.9 pC/N, along c. The largest voltage coefficient g of a plate with electrodes on its faces, which is d over the free crystal's permittivity, both along its normal, is 42.1 mV m/N, along c. The largest shear coefficient of any cut is 8.4 pC/N in size, with the field along any direction 56° from c, and the shear in a plane that contains the field. The hydrostatic coefficient, which is the polarisation that an equal pressure on all sides gives, is 6.5 pC/N in size. For a field along the polar axis, in whichever sense gives the larger result, the least of the three principal strain coefficients is −1.7 pC/N."]}, "run_times": {"this_property": ["r²SCAN DFPT Γ-point phonons, permittivity and Born charges with their ground state (10 atoms, 175 k-points, further k-points of its own for the field's response): 68 s on 4 vCPUs (AMD EPYC 9R45).", "r²SCAN single point with Berry-phase polarisation, 5 runs (10 atoms, 150 k-points): 13 to 22 s each on 4 vCPUs, summing to 86 s.", "Together these used 10 vCPU-minutes."]}}